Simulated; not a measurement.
{"formula": "Ga7Al2", "space_group": "P-31m", "property": "orbital make-up of the electronic states", "method": {"name": "r²SCAN, with Löwdin's projections of the states", "program": "our DFT code", "known_error": "In our tests on 61 crystals, our DFT code and VASP agreed within 0.05 eV on a centre and 1 point on a share nine times in ten, but another choice of orbitals often changes a share by 10 to 60% of itself, and typically moves a centre by 0.1 eV, or by 0.3 for an early metal's d and 0.7 for a metal's p."}, "notes": ["Our DFT code projects the states on free atoms' orbitals, made orthogonal by Löwdin's method, and our own script averages over energy, so counts and shares are approximate.", "A shell's centre is the mean energy of the middle 80% of its filled states, over all its element's atoms, and its marks are the means around their 10% and 90% points. Its count includes its share of the bonds, so a formally empty shell has one too.", "Energies are from the Fermi level, and states are counted down to −17 eV. A shell may have gaps between its marks, so its centre is a mean and needn't be a level. Weight in a distant band can pull a mark far out, and the centre too.", "Densities of states are of both spins, and are converged to about 5%, except beside narrow peaks and in dips. Those at the Fermi level are averaged over about 0.1 eV, so beside a steep edge they take in its tail.", "The rest of the states lies in shells that aren't named, such as most elements' outer s, or in no orbital, as between the atoms."], "values": {"filled_shells": {"Ga 4s": {"electrons_per_atom": 1.2, "centre_eV": -5.29, "lower_mark_eV": -10.3, "upper_mark_eV": -1.0}, "Ga 4p": {"electrons_per_atom": 1.8, "centre_eV": -4.61, "lower_mark_eV": -9.6, "upper_mark_eV": -0.8}, "Al 3p": {"electrons_per_atom": 1.8, "centre_eV": -4.75, "lower_mark_eV": -9.7, "upper_mark_eV": -0.9}}, "states_at_the_fermi_level_per_eV_per_atom": 0.36, "mean_states_per_eV_per_atom_in_ranges_from_the_fermi_level": {"−1.5 to 0 eV": 0.35, "−0.3 to 0 eV": 0.34, "0 to 0.3 eV": 0.37, "0 to 1.5 eV": 0.39}, "shares_at_the_fermi_level_percent": {"Ga 4p": 50, "Ga 4s": 26, "Al 3p": 14, "the rest": 11}, "states_at_the_fermi_level_per_eV_per_atom_of_its_element": {"Ga 4s": 0.12, "Ga 4p": 0.23, "Al 3p": 0.22}}, "structure": {"cell": {"a": 5.02, "c": 7.12}, "sites": [["Ga", "1a", 0, 0, 0], ["Ga", "6k", 0.3367, 0, 0.3311], ["Al", "2c", "1/3", "2/3", 0]], "relaxed_in": "r²SCAN", "starting_structure": "a calculated one from the Alexandria database"}, "ground_state": {"method": "r²SCAN", "program": "our DFT code", "energy_above_hull_meV_per_atom": 126, "magnetic_order": "none"}, "notes_on_the_results": {"notes": ["Within 1.5 eV of the Fermi level the density of states, per eV and atom and averaged over about 0.1 eV, is highest (0.40) at +1.00 eV. Within 1.5 eV of the Fermi level it is lowest (0.33) at −1.40 eV."]}, "run_times": {"this_property": ["Our DFT code, r²SCAN single point with density of states (9 atoms, 320 k-points, 2,025-point k-mesh for the density of states): 12 s on 16 vCPUs (AMD EPYC)."]}}